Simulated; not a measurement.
{"material": "amorphous Al₉₄Nb₆ oxide", "family": "amorphous high-κ oxides", "design": {"base": "Al", "second": "Nb", "second_percent": 6, "third": null, "third_percent": 0, "fourth": null, "fourth_percent": 0, "nitrogen": 0}, "nominal_atomic_percent": {"Al": 36.72, "Nb": 2.34, "O": 60.94}, "method": "One cell of this glass, which learned potentials quenched from the melt and DFT then relaxed. One cell's values scatter about the glass's. Springs kept the hot anions from pairing. So fast a quench leaves more disorder than a real glass has, and the composition may really crystallise or unmix. VASP then calculated the cells in r²SCAN+rVV10 at one k-point, without spin. A cell counts as relaxed if no force is over 0.15 eV/Å. A learned potential proposes how the ions follow a strain or a field, and directions in which it slides are pinned. That can leave one cell's modulus a fifth too high. The moduli are Voigt's averages, an upper bound. Neighbours are counted within 1.32 times the cation's usual distance to its three nearest anions, and their means are over the cations. The mean bond length averages each kind of bond's median. The formation energy is from the elements' crystals and molecules, whose runs had their own cutoff and k-meshes, with no correction. The electrons' responses are plain r²SCAN's. The spectrum is of independent electrons on a finer mesh, with the empty bands raised by HSE06's shift. Tauc's line is fitted where α is 30,000 to 200,000 per cm, and no gap is given where it ends well below the cells' lowest transitions. The index is at 633 nm, from ε∞ in a finite field, with that spectrum's dispersion.", "check_against_measurements": {"summary": "Against measurements on dense films and bulk glasses of oxides and oxynitrides, this method's mean error, and its root-mean-square error in a change, were: density 1% low and 5% (45 cases); Young's modulus 18% low and 21% (29 cases); index 1% high and 3% (34 cases); dielectric constant κ 3% low and 37% (76 cases); Tauc gap 13% low and 23% (31 cases, and 1 with no value). Over amorphous materials of all sorts, they were 1% high and 2% for 50 bond lengths, and 1% high and 13% for 53 coordination numbers. No formation energy or thermal conductivity was compared.", "properties": {"density": {"bar": "met", "least_change_taken_as_resolved": "12%"}, "Young's modulus": {"bar": "missed, with an error in a change of 21% (23% among films), against a bar of 11% and 64% for predicting no change", "least_change_taken_as_resolved": "26%"}, "refractive index": {"bar": "missed, with an error in a change of 4.1% among films, against a bar of 3.5% and 19% for predicting no change", "least_change_taken_as_resolved": "7%"}, "dielectric constant κ": {"bar": "missed, with an error in a change of 37% (45% among films), against a bar of 15% and 90% for predicting no change", "least_change_taken_as_resolved": "57%"}, "Tauc gap": {"bar": "missed, with an error in a change of 23%, against a bar of 9% and 39% for predicting no change", "least_change_taken_as_resolved": "26%"}, "mean bond length": {"bar": "missed, with an error in a change of 2.7% among films, against a bar of 2% and 22% for predicting no change", "least_change_taken_as_resolved": "4%"}, "mean coordination number": {"bar": "missed, with an error in a change of 13% (15% among films), against a bar of 10% and 69% for predicting no change", "least_change_taken_as_resolved": "17%"}}}, "atoms_in_the_cell": {"Al": 38, "Nb": 2, "O": 62}, "density_g_per_cm3": 3.282, "youngs_modulus_gpa": 155.374, "mean_coordination": 4.6, "mean_bond_length_angstrom": 1.822, "formation_energy_ev_per_atom": -3.185, "static_dielectric_constant": 8.924, "refractive_index": 1.713, "tauc_gap_ev": 4.601, "bulk_modulus_gpa": 123.208, "shear_modulus_gpa": 60.231, "electronic_dielectric_constant": 2.88, "hse06_gap_between_levels_at_gamma_ev": 4.782, "failures": [], "structure_from_the_learned_potential": {"cubic_cell_side_angstrom": 10.385, "positions_angstrom": {"Al": [[7.62, 4.348, 8.564], [2.191, 2.1, 3.298], [3.465, 4.277, 1.682], [2.792, 7.24, 3.082], [4.235, 7.083, 0.127], [10.258, 2.818, 7.244], [1.009, 4.265, 9.886], [0.987, 0.511, 6.074], [7.802, 5.177, 2.838], [7.032, 8.329, 8.996], [6.504, 5.567, 0.459], [4.2, 4.416, 9.545], [7.849, 8.034, 2.181], [0.992, 1.259, 0.385], [8.986, 2.131, 9.923], [7.285, 3.894, 5.374], [6.277, 9.285, 4.364], [9.709, 9.832, 1.183], [2.341, 4.722, 4.085], [4.937, 6.558, 7.721], [0.418, 6.229, 1.984], [6.347, 2.603, 1.206], [4.14, 3.842, 6.345], [3.687, 1.506, 0.311], [1.098, 5.128, 6.603], [7.299, 6.541, 6.086], [2.842, 9.327, 0.778], [5.421, 1.474, 5.898], [6.23, 10.007, 1.217], [9.415, 8.38, 7.608], [8.128, 0.436, 6.429], [3.038, 1.927, 8.013], [9.327, 6.61, 10.241], [4.423, 7.067, 5.244], [3.296, 9.986, 5.05], [6.224, 1.036, 8.891], [8.157, 1.211, 3.353], [9.9, 3.913, 4.215]], "Nb": [[2.27, 8.306, 7.869], [10.226, 7.68, 4.672]], "O": [[7.035, 4.079, 1.704], [1.011, 7.636, 3.077], [4.572, 1.447, 9.046], [9.548, 7.527, 1.361], [5.989, 7.329, 10.179], [2.653, 4.086, 0.078], [4.322, 10.358, 1.037], [2.523, 4.339, 5.814], [3.947, 7.785, 6.865], [6.246, 8.922, 2.668], [8.184, 5.33, 9.935], [8.788, 2.941, 8.363], [7.191, 2.031, 10.099], [9.041, 7.179, 6.299], [2.488, 9.87, 6.631], [6.003, 4.481, 9.339], [2.074, 0.772, 4.481], [3.367, 7.811, 1.522], [1.389, 1.849, 7.209], [5.734, 3.127, 5.397], [9.655, 1.259, 6.303], [6.135, 7.707, 5.153], [8.06, 9.459, 7.465], [10.031, 4.042, 5.963], [5.016, 0.032, 4.968], [7.982, 9.389, 1.073], [3.853, 1.911, 6.405], [0.078, 2.909, 0.194], [0.856, 5.995, 4.964], [0.247, 9.267, 5.47], [7.199, 6.47, 1.871], [7.416, 5.42, 4.528], [8.332, 2.914, 4.158], [1.022, 3.31, 3.742], [4.651, 2.891, 0.894], [1.48, 6.703, 7.438], [1.168, 9.808, 0.969], [3.44, 8.423, 4.296], [3.655, 6.031, 4.053], [3.157, 8.533, 9.568], [8.768, 7.787, 9.13], [4.937, 5.523, 6.308], [7.545, 0.192, 4.744], [9.751, 0.598, 10.165], [4.65, 5.462, 0.953], [9.558, 0.618, 2.549], [0.569, 9.059, 8.103], [6.354, 9.857, 9.65], [6.722, 1.202, 2.203], [3.884, 6.133, 9.03], [0.457, 5.79, 0.2], [2.05, 5.473, 2.36], [3.676, 3.649, 8.072], [3.421, 3.44, 3.27], [6.675, 1.251, 7.161], [2.272, 1.68, 1.61], [7.515, 4.805, 6.887], [2.282, 1.291, 9.567], [9.585, 5.159, 2.907], [6.571, 7.181, 7.68], [0.734, 4.235, 8.161], [8.653, 8.014, 3.77]]}}, "structure_relaxed_by_dft": {"cubic_cell_side_angstrom": 10.369, "positions_angstrom": {"Al": [[7.603, 4.332, 8.554], [2.183, 2.096, 3.299], [3.471, 4.27, 1.691], [2.794, 7.221, 3.079], [4.234, 7.084, 0.13], [10.237, 2.811, 7.235], [1.002, 4.247, 9.88], [0.98, 0.51, 6.073], [7.785, 5.173, 2.83], [7.034, 8.332, 8.967], [6.493, 5.564, 0.453], [4.181, 4.418, 9.531], [7.829, 8.036, 2.178], [0.982, 1.235, 0.4], [8.97, 2.105, 9.907], [7.272, 3.888, 5.366], [6.265, 9.269, 4.353], [9.695, 9.773, 1.169], [2.32, 4.72, 4.086], [4.934, 6.547, 7.725], [0.423, 6.231, 1.982], [6.338, 2.599, 1.209], [4.127, 3.835, 6.335], [3.674, 1.517, 0.314], [1.087, 5.118, 6.593], [7.297, 6.528, 6.084], [2.844, 9.317, 0.784], [5.406, 1.476, 5.877], [6.214, 9.991, 1.204], [9.427, 8.37, 7.593], [8.113, 0.431, 6.408], [3.026, 1.925, 8.005], [9.312, 6.605, 10.228], [4.429, 7.047, 5.238], [3.288, 9.97, 5.042], [6.207, 1.04, 8.865], [8.153, 1.21, 3.34], [9.882, 3.918, 4.208]], "Nb": [[2.28, 8.296, 7.859], [10.212, 7.658, 4.67]], "O": [[7.023, 4.08, 1.694], [1.013, 7.636, 3.079], [4.559, 1.456, 9.035], [9.552, 7.553, 1.349], [5.985, 7.319, 10.15], [2.645, 4.077, 0.091], [4.323, 10.348, 1.031], [2.51, 4.327, 5.81], [3.951, 7.78, 6.858], [6.23, 8.907, 2.66], [8.173, 5.323, 9.915], [8.772, 2.925, 8.352], [7.173, 2.023, 10.083], [9.043, 7.15, 6.297], [2.491, 9.857, 6.629], [5.984, 4.483, 9.32], [2.058, 0.767, 4.479], [3.369, 7.801, 1.525], [1.379, 1.845, 7.208], [5.718, 3.13, 5.389], [9.634, 1.26, 6.28], [6.14, 7.694, 5.144], [8.056, 9.435, 7.442], [10.009, 4.033, 5.956], [5.007, 0.027, 4.959], [7.954, 9.371, 1.049], [3.841, 1.905, 6.397], [0.07, 2.89, 0.206], [0.855, 5.953, 4.925], [0.249, 9.242, 5.486], [7.196, 6.469, 1.859], [7.411, 5.416, 4.522], [8.317, 2.912, 4.143], [1.014, 3.308, 3.723], [4.644, 2.891, 0.908], [1.463, 6.708, 7.391], [1.169, 9.777, 0.971], [3.436, 8.405, 4.296], [3.656, 6.012, 4.052], [3.168, 8.53, 9.56], [8.765, 7.774, 9.107], [4.92, 5.517, 6.307], [7.54, 0.182, 4.723], [9.735, 0.572, 10.139], [4.646, 5.458, 0.951], [9.544, 0.597, 2.526], [0.585, 9.066, 8.104], [6.335, 9.845, 9.616], [6.713, 1.202, 2.203], [3.856, 6.136, 9.021], [0.451, 5.775, 0.207], [2.053, 5.477, 2.358], [3.661, 3.649, 8.061], [3.413, 3.435, 3.275], [6.66, 1.239, 7.135], [2.27, 1.669, 1.614], [7.498, 4.793, 6.881], [2.269, 1.29, 9.558], [9.567, 5.165, 2.897], [6.566, 7.172, 7.664], [0.728, 4.234, 8.154], [8.651, 8.001, 3.755]]}}, "run_times": ["melt and quench on the learned potential PET-MAD-S 1.6 (with VASP's single points, to correct its pressure), 6 runs (97 to 103 atoms): 5,702 to 8,240 s each on 4 vCPUs (AMD EPYC).", "r²SCAN+rVV10 relaxation in VASP, 6 runs (97 to 103 atoms): 170 to 728 s each on 16 vCPUs (AMD EPYC, Intel Xeon).", "r²SCAN response to a field in VASP, 4 runs (97 to 103 atoms): 521 to 1,518 s each on 16 vCPUs (AMD EPYC, Intel Xeon).", "r²SCAN+rVV10 force constants in VASP, 4 runs (97 to 103 atoms): 473 to 520 s each on 16 vCPUs (AMD EPYC, Intel Xeon).", "r²SCAN+rVV10 elastic constants in VASP, 6 runs (97 to 103 atoms): 620 to 890 s each on 16 vCPUs (AMD EPYC, Intel Xeon).", "HSE06 levels in VASP, 4 runs (97 to 103 atoms): 73 to 123 s each on 16 vCPUs (AMD EPYC, Intel Xeon).", "r²SCAN optical spectrum in VASP, 4 runs (97 to 103 atoms): 399 to 665 s each on 16 vCPUs (AMD EPYC, Intel Xeon)."]}